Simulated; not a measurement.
{"formula": "RbTl4F12", "space_group": "Im-3m", "property": "electric field gradients and quadrupole couplings", "method": {"name": "r²SCAN", "program": "dft", "known_error": "In our tests on 74 crystals, 83 quadrupole couplings of various elements lay typically 10% from the measured ones, and within 25% four times in five, though small ones can be far off."}, "notes": ["The gradients are for atoms at rest. Vzz is the tensor's principal value of largest size.", "Spin–orbit coupling is left out, which can move the gradients at and beside Tl. In our tests it moved some heavy elements' by next to nothing, and Bi's in Bi₂Se₃ by over half.", "We haven't compared a gradient at Tl with measurement, so the known error doesn't cover it."], "caution": "Some of these results are doubtful; see the notes after them.", "values": {"sites": {"Rb": {"Vzz_1e21_V_per_m2": 0.0}, "Tl": {"Vzz_1e21_V_per_m2": -6.4, "asymmetry": 0.0}, "F": {"Vzz_1e21_V_per_m2": 17.0, "asymmetry": 0.06, "Vzz_axis": "along ⟨100⟩ (towards a neighbouring Tl)"}}}, "structure": {"cell": {"a": 8.799}, "sites": [["Rb", "2a", 0, 0, 0], ["Tl", "8c", 0.25, 0.25, 0.25], ["F", "24h", 0, 0.2397, 0.2397]], "relaxed_in": "r²SCAN", "starting_structure": "a calculated one from the Alexandria database"}, "ground_state": {"method": "r²SCAN", "program": "dft", "energy_above_hull_meV_per_atom": 67, "magnetic_order": "none"}, "notes_on_the_results": {"notes": ["Among the atoms of F, Vzz lies along 3 different directions.", "By Löwdin's projections, F's p orbital along the axis of Vzz holds 1.70 electrons, and the two across it 1.95 each on average. These counts move charge from anions to cations, so they compare only between sites with like neighbours, and to about 0.03 electron. In our tests such counts followed large changes of a gradient, but not always those of about 10%.", "At Tl, a coarser mesh of k-points may change the gradient by up to a quarter, or by 0.04 × 10²¹ V/m² where it is small.", "The remaining notes are on the crystal's structure and ground state.", "The crystal's relaxation began in space group Im-3 with 17 atoms in the primitive cell, and ended within 0.03 Å of the higher symmetry of space group Im-3m.", "The ground state's Fermi level lies about 1.8 eV above a gap of about 1.3 eV, with 1 electron between them for every 17 atoms.", "In our runs, under 1% of the halogen-rich crystals that began from a measured structure were metals without moments. So the real crystal may distort, split its valences or take moments, and have a gap, though HSE06 seldom opened one in such a metal's own structure."]}, "run_times": {"this_property": ["r²SCAN single point with electric field gradients (17 atoms, 500 k-points): 13 s on 16 vCPUs (Intel Xeon).", "r²SCAN single point with electric field gradients (17 atoms, 256 k-points): 25 s on 4 vCPUs (Intel Xeon).", "r²SCAN single point (17 atoms, 9×9×9 k-mesh): 12 s on 16 vCPUs (Intel Xeon).", "Together these used 8.3 vCPU-minutes."]}}